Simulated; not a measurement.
{"formula": "La3IrBr3", "space_group": "I4_132", "property": "Mössbauer parameters", "of": {"nucleus": "193Ir"}, "method": {"name": "r²SCAN+rVV10", "program": "our DFT code", "known_error": "In our tests its isomer shifts missed 7 measured ones by 0.12 mm/s on average, of a range of 2.5, but none was in an alloy."}, "notes": ["The parameters are for atoms at rest. They are calculated with harder PAW data than usual. Velocities are for the γ ray of 73 keV. The splitting has the sign of eQVzz, for the ground level's tabulated quadrupole moment Q of +751 mb (Stone, IAEA, INDC(NDS)-0833, 2021).", "The isomer shift is against Ir metal, from the density at the nucleus by a straight line that is fitted to the measured shifts of 7 sites. So few sites make the known error itself unsure, and five of them are complex ions, which we calculated in salts of our own choice. We have compared this nucleus's splitting with measurement in only one oxide, where they agreed.", "Spin–orbit coupling is left out, which can move the gradients at and beside Ir. In our tests it moved some heavy elements' by next to nothing, and Bi's in Bi₂Se₃ by over half.", "In our repeats, our DFT code's and VASP's largest splittings of this nucleus differed by over a quarter in 8 of 34 crystals.", "The remaining notes are on the crystal's structure and ground state.", "A real form can lie above another if it is made at high pressure or temperature. DFT can also misrank two forms, as r²SCAN puts rutile above anatase, and hcp Co above bcc."], "values": {"sites": {"Ir": {"isomer_shift_mm_per_s": 3.77}}}, "structure": {"cell": {"a": 12.119}, "sites": [["La", "24g", 0.125, 0.1108, 0.3608], ["Ir", "8a", 0.125, 0.125, 0.125], ["Br", "24h", 0.125, 0.384, 0.866]], "relaxed_in": "r²SCAN+rVV10", "starting_structure": "a calculated one from the Materials Project"}, "ground_state": {"method": "r²SCAN+rVV10", "program": "our DFT code", "energy_above_hull_meV_per_atom": 6, "magnetic_order": "none"}, "notes_on_the_results": {"notes": ["At Ir, a coarser mesh of k-points changes the quadrupole splitting by 0.15 mm/s.", "By Löwdin's projections, Ir's d orbitals hold 8.00 electrons, and dxy + dx²−y² − (dxz + dyz)/2 − dz² is −0.03, with z along the axis of Vzz. These counts move charge from anions to cations, so they compare only between sites with like neighbours, and to about 0.03 electron. A positive imbalance makes Vzz more positive, but uneven p orbitals, which aren't counted, often outweigh it.", "The remaining notes are on the crystal's structure and ground state.", "The crystal's relaxation began in space group I4_122 with 28 atoms in the primitive cell, and ended within 0.03 Å of the higher symmetry of space group I4_132.", "The crystal lies 6 meV per atom above another structure of this formula, one from the Materials Project in space group I4_132 too but with its atoms arranged differently."]}, "run_times": {"this_property": ["Our DFT code, r²SCAN+rVV10 single point with electric field gradients, 2 runs (28 atoms, 800 eV cutoff): 3.1 min (4×4×4 k-mesh) and 5.5 min (5×5×5 k-mesh) on 16 vCPUs (Intel Xeon).", "Our DFT code, r²SCAN+rVV10 single point (28 atoms, 96 k-points): 85 s on 16 vCPUs (Intel Xeon).", "Together these used 2.7 vCPU-hours."]}}